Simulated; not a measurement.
{"formula": "VRh6Ir2", "space_group": "C2/m", "property": "electric field gradients and quadrupole couplings", "method": {"name": "r²SCAN", "program": "dft", "known_error": "These runs use's own PAW data, which differ from the ground state's."}, "notes": ["The gradients are for atoms at rest. Vzz is the tensor's principal value of largest size. A coupling is the size of eQVzz/h, for the isotope's tabulated quadrupole moment Q (Stone, IAEA, INDC(NDS)-0833, 2021). A site's number counts its element's sites in the structure's order.", "Spin–orbit coupling is left out, which can move the gradients at and beside Ir. In our tests it moved some heavy elements' by next to nothing, and Bi's in Bi₂Se₃ by over half."], "caution": "Some of these results are doubtful; see the notes after them.", "structure": {"cell": {"a": 13.997, "b": 2.699, "c": 6.74, "beta": 103.63}, "sites": [["V", "2a", 0, 0, 0], ["Rh", "4i", 0.0733, 0, 0.6671], ["Rh", "4i", 0.256, 0, 0.3273], ["Rh", "4i", 0.3396, 0, 0.0047], ["Ir", "4i", 0.4089, 0, 0.6763]], "relaxed_in": "r²SCAN", "starting_structure": "a calculated one from the Alexandria database"}, "values": {"sites": {"V": {"Vzz_1e21_V_per_m2": 1.59, "asymmetry": 0.32, "isotope": "51V", "quadrupole_coupling_size_MHz": 1.99, "highest_NQR_line_MHz": 0.423}, "Rh1": {"Vzz_1e21_V_per_m2": -1.87, "asymmetry": 0.27}, "Rh2": {"Vzz_1e21_V_per_m2": -1.54, "asymmetry": 0.59}, "Rh3": {"Vzz_1e21_V_per_m2": 1.08, "asymmetry": 0.13}, "Ir": {"Vzz_1e21_V_per_m2": 3.9, "asymmetry": 0.37, "Vzz_axis": "at 62° to its shortest bond (to Rh)", "isotope": "191Ir", "quadrupole_coupling_size_MHz": 77.0, "highest_NQR_line_MHz": 39.4}}}, "ground_state": {"method": "r²SCAN", "program": "dft", "energy_above_hull_meV_per_atom": 43, "magnetic_order": "none"}, "notes_on_the_results": {"notes": ["By Löwdin's projections in the DFT code, Ir's d orbitals hold 7.86 electrons, and dxy + dx²−y² − (dxz + dyz)/2 − dz² is +0.05, with z along the axis of Vzz. These counts move charge from anions to cations, so they compare only between sites with like neighbours, and to about 0.03 electron. A positive imbalance makes Vzz more positive, but uneven p orbitals, which aren't counted, often outweigh it.", "The gradient at Ir is less sure than the known error says.", "At V, Rh1, Rh2 and Rh3, a coarser mesh of k-points may change the gradient by up to a quarter, or by 0.04 × 10²¹ V/m² where it is small."]}, "run_times": {"this_property": ["r²SCAN single point with electric field gradients (9 atoms, 3,600 k-points): 1.7 min on 16 vCPUs (Intel Xeon).", "r²SCAN single point with electric field gradients on a coarser k-mesh as a check (9 atoms, 1,536 k-points): 62 s on 4 vCPUs (Intel Xeon).", "r²SCAN single point (9 atoms, 756 k-points): 31 s on 16 vCPUs (Intel Xeon).", "Together these used 40 vCPU-minutes."]}}